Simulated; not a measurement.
{"fragment": "SiH2I2", "formula": "SiH2I2", "covered_by": "Cl*, 8 in the cell, or 6.9 a nm²", "face": "NiSi(111)", "about": "Part of a network of reactions for the thermal atomic layer deposition of NiSi on itself. The slab was cut from the crystal at rev-vdW-DF2's lattice (a = 5.156, b = 3.364, c = 5.600 Å), and is 8.2 Å thick, with its lowest 57% of atoms held and Ni and Si outermost. In rev-vdW-DF2 it had the lowest surface energy, by only 1 to 3%, of 39 endings of 9 low-index faces that aren't polar, each in its smallest cell, at chemical potentials midway between those of the film's equilibria with its two neighbouring solids. In rev-vdW-DF2's tests of this slab with Cl, CO and an adatom, a finer k-mesh than the energies' moved an energy of adsorption by up to 0.01 eV (0.8%), a wider cell (where the site was the same) by 0.009 eV (0.7%), and more held layers by 0.03 eV (2.3%), where the percentages are of those energies' mean size.", "method": "Plane-wave PAW DFT in our DFT code. rev-vdW-DF2 made the structures and vibrations, from starts that learned potentials proposed, and r²SCAN+rVV10, optB88-vdW and RPBE are single points on those structures. optB88-vdW is close kin to rev-vdW-DF2, so their agreement shows little. RPBE has no dispersion, so it binds large fragments too weakly, to the slab and to each other. A star marks what is adsorbed. Energies are electronic, with no zero-point energy unless they say so. PET-MAD ran with D3 dispersion. The slab is Ni42Si48, with its lowest 51 atoms held, in a cell of 1.16 nm² by 27.5 Å, with a dipole correction. Its k-mesh is 2×2 shifted for structures and 3×3 shifted for energies, which are extrapolated from a Gaussian smearing of 0.2 eV. Each energy had a search for lower electronic states. rev-vdW-DF2's also tested for a magnet, and the other methods have spin only where it found one. In a bond or a structure the slab's atoms are marked (s) and the layer's (l), and z is from the slab's highest atom under the layer alone. Atoms count as bonded within 1.22 times the sum of their covalent radii plus 0.1 Å, and hollows of different stacking aren't told apart. Wavenumbers are with the slab held still, so by the reduced mass the stretch of a bond to one of its atoms is too low, by up to about half where that atom is much the lighter. The layer is held still too, so the stretch of a heavy atom's bond to one of its light atoms can be several times too low. The layer's copies are spectators, and whatever the equation names is added to them. Every structure has that same count, which stay whole on the slab but are arranged anew, and its energy is taken against the layer alone, as its own search arranged it, which needn't be the lowest way. What is added can squeeze the spectators into the rest of a small cell, which can cost more than on a wide face at this coverage. Only a metal atom that is added, bare or in a complex, may bond to spectators, and not if one of its ligands is their like. Any other bond to one counts as another species, and so as another step. Whether such a layer would form, or last at a process's temperature, isn't tested here.", "the_layer_alone_in_rev-vdW-DF2": {"copies_by_their_bonds": {"Cl to 1 Si": 6, "Cl to 1 Ni and 1 Si": 2}}, "known_errors": ["Against 9 binding energies of H, O and small molecules on Ru, Rh and Ir, derived from measurements, the mean absolute error was 0.33 eV (29% of the mean size) in rev-vdW-DF2, 0.49 (43%) in r²SCAN+rVV10, 0.33 (29%) in optB88-vdW and 0.29 (25%) in RPBE. In rev-vdW-DF2, all of them were too strong. RPBE's error is mostly that of NH₃ and two alkanes, which it binds too weakly or not at all. In rev-vdW-DF2, 7 differences between them of over 0.2 eV (0.61 on average) were 25% off, and 100% had the right sign. So rev-vdW-DF2 missed our pass mark (0.2 eV and 25%, with differences under 50% off and 85% right in sign). Trends between faces are barely tested. No measured case had a halogen, a precursor or a large ligand, or was on Mo or a compound.", "That check is of clean faces. Among spectators only two values were checked, water's binding among O on Ru and CO's barrier to burning among O on Rh (with 0.44 of a layer, against the measured 0.5), and the mean absolute error was 0.18 eV (20% of the mean size) in rev-vdW-DF2, 0.33 (37%) in r²SCAN+rVV10, 0.18 (21%) in optB88-vdW and 0.27 (30%) in RPBE. These are too few for a pass.", "A lower arrangement may exist. A fragment that is no step's reactant has seldom had such a start.", "Of 161 random states and tops on covered faces, a search twice as long from another seed found one lower by over 0.1 eV for 29 (18%), by 1.12 eV at most, and only a higher one for 25. It found one for 1 of the 2 that had none.", "In 14 random cases with no spin in the narrower cells, VASP's r²SCAN+rVV10 gave the saddles' heights over their two ends within 0.008 eV of this program's on average (1.0% of their mean size), and 0.04 eV at worst."], "search": "The learned potential PET-MAD relaxed 56 starts, and then 32 changes to the lowest. The starts brought the free molecule down onto the layer or into a hole in it, or took its poses from the clean face, so a lower form may lie behind a barrier. One more had DFT's state on the clean face, held while the spectators settled. Some were set aside, as it broke up (23 starts); it bonded to a spectator (1 start). Another learned potential relaxed the lowest again. DFT relaxed 7 of the proposed structures.", "reaction": "SiH2I2(g) → SiH2I2*", "its_energy_eV": {"covered": {"rev-vdW-DF2": -0.47, "r²SCAN+rVV10": -0.49, "optB88-vdW": -0.62, "RPBE": 0.32, "range": "0.94 eV, 198% of their mean size (0.15 eV without RPBE)", "signs": "differ, but only by RPBE's"}, "clean": {"rev-vdW-DF2": -0.68, "r²SCAN+rVV10": -0.73, "optB88-vdW": -0.75, "RPBE": 0.23}}, "rise_from_the_clean_face_eV": {"rev-vdW-DF2": 0.21, "r²SCAN+rVV10": 0.24, "optB88-vdW": 0.13, "RPBE": 0.1, "range": "0.14 eV, 82% of their mean size (0.11 eV without RPBE)", "signs": "agree"}, "in_rev-vdW-DF2": {"bonded": "it lies clear of the slab", "bonded_on_the_clean_face": "I to 1 Si", "bonds_to_the_slab_Å": "none, and the nearest contact is 3.18 Å", "own_bonds_Å": {"I1–Si2": 2.46, "Si2–H3": 1.49, "Si2–H4": 1.48, "Si2–I5": 2.46}, "bader_charge_e": 0.03, "bader_charges_e": {"I1": -0.51, "Si2": 2.27, "H3": -0.62, "H4": -0.62, "I5": -0.5}, "work_function_eV": {"the_layer_alone": 5.57, "with_it": 5.68}, "wavenumbers_cm-1": "11 21 22 25 30 83 111 310 374 523 653 755 879 2159 2201", "to_the_nearest_spectators_Å": ["Si2–Cl(l) 3.61", "Si2–Cl(l) 3.64", "I5–Cl(l) 3.73"], "structure_Å": "I1 0.00 0.00 4.55; Si2 -1.46 -1.88 3.95; H3 -1.40 -2.03 2.48; H4 -2.83 -1.58 4.45; I5 -0.75 -3.99 4.99; Cl(l) -3.86 -3.81 2.07; Cl(l) -4.15 -0.44 1.95; Cl(l) 1.18 -3.60 1.81"}, "notes": ["SiH2I2* is bound differently on the clean face (I to 1 Si), so the two faces' values are of unlike states."], "doubts": ["Some of these results are doubtful; see the notes after them."], "notes_on_the_results": {"doubts": ["On PET-MAD 24 of 56 starts of SiH2I2* broke up, so it may split where it reaches the slab, as most of those starts put it in a ready hole in the layer. Its state is only the lowest that stayed whole.", "In rev-vdW-DF2 1 of 3 starts of SiH2I2* on the clean face didn't stay as they were. The lowest of those became SiH2I* + I*, 1.44 eV below the given state, which may be short-lived."]}, "run_times": ["a search for a fragment's layers with the learned potential PET-MAD (106 atoms): 2,197 s on 16 vCPUs (AMD EPYC).", "anneals by molecular dynamics, and relaxations with a learned potential, and not DFT (98 atoms): 112 s on one shared H100.", "relaxations with a learned potential, and not DFT, 2 runs (98 to 103 atoms): 1 to 2 s each on one shared H100.", "rev-vdW-DF2 relaxation of a slab in our DFT code, 11 runs (98 to 103 atoms): 70 to 761 s each on 16 vCPUs (AMD EPYC, Intel Xeon).", "rev-vdW-DF2 single point on a slab in our DFT code, with a search for lower electronic states, 5 runs (98 to 103 atoms): 77 to 711 s each on 16 vCPUs (AMD EPYC, Intel Xeon).", "a search for a fragment's poses with the learned potential PET-MAD (95 atoms): 556 s on 16 vCPUs (AMD EPYC).", "a search for a fragment's poses among spectators with the learned potential PET-MAD (103 atoms): 480 s on 16 vCPUs (Intel Xeon).", "a search for spectators' places around a held fragment with the learned potential PET-MAD (103 atoms): 167 s on 16 vCPUs (AMD EPYC).", "r²SCAN+rVV10 single point on a slab in our DFT code, with a search for lower electronic states, 2 runs (98 to 103 atoms): 129 to 198 s each on 16 vCPUs (AMD EPYC).", "optB88-vdW single point on a slab in our DFT code, with a search for lower electronic states, 2 runs (98 to 103 atoms): 80 to 130 s each on 16 vCPUs (Intel Xeon).", "RPBE single point on a slab in our DFT code, with a search for lower electronic states, 2 runs (98 to 103 atoms): 51 to 84 s each on 16 vCPUs (AMD EPYC, Intel Xeon).", "rev-vdW-DF2 force constants of an adsorbate by finite differences in our DFT code (103 atoms): 970 s on 16 vCPUs (Intel Xeon)."]}